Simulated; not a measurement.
{"formula": "Pt2Zn", "space_group": "I4/mmm", "property": "relaxed structure and formation energy", "method": {"name": "r²SCAN", "program": "our DFT code", "known_error": "On alloys and other crystals with few anions or none in our tests, it missed measured formation enthalpies by 0.05 eV per atom and volumes by 1.5% on average. Its competing phases and elements may have used any of our builds. Put on one zero, their energies agreed within 0.13 meV per atom in nine of ten, but about one magnetic run in fifty ended in another state."}, "notes": ["A learned potential took the relaxation's first steps, and DFT finished it. No distortion of lower symmetry was looked for, except any that an order of spins or orbitals brings, so the crystal may be unstable against one.", "The values with spin–orbit coupling rest on a further run, with no atom moved. All the others leave it out. In our tests on six compounds, our DFT code and VASP differed by 0.01 eV per atom on average in the coupling's effect on the formation energy.", "The hull is built from a list of measured and predicted phases of these elements, in the same method. Most of those were relaxed by a learned potential and then loosely by DFT, which in a few left the potential's cell as it was.", "In our tests the cohesive energies of 22 transition metals missed by 0.4 eV per atom on average, and a compound carries its elements' errors in proportion.", "The states at the Fermi level are averaged over about 0.1 eV.", "The formation energy is relative to fcc Pt and hcp Zn."], "values": {"formation_energy_eV_per_atom": -0.437, "energy_above_hull_meV_per_atom": 17, "cohesive_energy_eV_per_atom": 4.71, "band_gap_eV": 0.0, "states_at_fermi_level_per_eV_per_atom": 0.37, "unenhanced_sommerfeld_coefficient_mJ_per_K2_per_mol_of_atoms": 0.87, "density_g_per_cm3": 17.37, "volume_Å3_per_atom": 14.52, "magnetic_order": "none", "formation_energy_with_spin_orbit_eV_per_atom": -0.407, "band_gap_with_spin_orbit_eV": 0.0, "states_at_fermi_level_with_spin_orbit_per_eV_per_atom": 0.41, "dimensions_of_bonding": 3, "is_polar": false, "nearest_neighbours_Å": {"Pt–Zn": 2.65}, "neighbours": {"Pt": "4 Zn at 2.65 Å and 8 Pt (4 at 2.79 and 4 at 2.85 Å) [cuboctahedron]", "Zn": "8 Pt at 2.65 Å and 4 Zn at 2.79 Å [cuboctahedron]"}, "lowest_mixture_of_other_formulas": [{"formula": "Pt3Zn", "space_group": "Pm-3m", "share_of_atoms": 0.667, "formation_energy_eV_per_atom": -0.364, "structure_is_from": "the Materials Project"}, {"formula": "PtZn", "space_group": "P4/mmm", "share_of_atoms": 0.333, "formation_energy_eV_per_atom": -0.632, "structure_is_from": "the Materials Project"}], "energy_above_that_mixture_meV_per_atom": 17}, "structure": {"cell": {"a": 2.791, "c": 11.187}, "sites": [["Pt", "4e", 0, 0, 0.3417], ["Zn", "2a", 0, 0, 0]], "relaxed_in": "r²SCAN", "before_relaxation": {"source": "a calculated one, made by putting other elements into a structure from the Materials Project or the Crystallography Open Database and relaxing it with the learned potential PET-OMat", "space_group": "I4/mmm", "cell": {"a": 2.824, "c": 11.238}, "sites": [["Pt", "4e", 0, 0, 0.3409], ["Zn", "2a", 0, 0, 0]]}}, "notes_on_the_results": {"notes": ["Another structure of this formula, one built by analogy with a form of Pd₂Zn, in space group Pnma, lies 12 meV per atom below the crystal. That structure has a formation energy of −0.449 eV per atom and 14.6 Å³ per atom, and is listed with 12 atoms in its primitive cell. On its own mesh of k-points, that structure's gap is zero in r²SCAN.", "No lower state came from starting with parallel spins."]}, "run_times": {"relaxation_and_ground_state": ["The learned potential PET-MAD, first guess at the structure, which DFT may not use (3 atoms): 16 s on 4 vCPUs (AMD EPYC).", "Our DFT code, r²SCAN single point, 4 runs (3 atoms): from 6 s (800 k-points, light settings) to 9 s (800 k-points, spin-polarised, light settings) on 4 vCPUs (Intel Xeon), summing to 30 s.", "Our DFT code, r²SCAN relaxation (3 atoms, 1,125 k-points, 6 steps): 13 s on 4 vCPUs (Intel Xeon).", "Our DFT code, r²SCAN relaxation (3 atoms, 4,608 k-points, 5 steps): 22 s on 16 vCPUs (Intel Xeon).", "Our DFT code, r²SCAN single point with band energies (3 atoms, 1,125 k-points, bands at 387 k-points): 10 s on 4 vCPUs (Intel Xeon).", "Our DFT code, r²SCAN single point with density of states (3 atoms, 3,087 k-points): 14 s on 4 vCPUs (Intel Xeon).", "Our DFT code, r²SCAN+SOC single point with density of states (3 atoms, 3,087 k-points): 19 s on 16 vCPUs (Intel Xeon).", "Together these used 16 vCPU-minutes."]}}